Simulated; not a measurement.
{"formula": "SnRuSbO6", "space_group": "P4_2nm", "property": "electric field gradients and quadrupole couplings", "method": {"name": "r²SCAN", "program": "dft", "known_error": "In our tests on 74 crystals, none a known magnet or with a U, 83 quadrupole couplings lay typically 10% from the measured ones, but small ones can be far off, and in four salts with nearly degenerate d orbitals Fe's Mössbauer splittings were mostly 1.6 to 3 times too large."}, "notes": ["The gradients are for atoms at rest. Vzz is the tensor's principal value of largest size. A coupling is the size of eQVzz/h, for the isotope's tabulated quadrupole moment Q (Stone, IAEA, INDC(NDS)-0833, 2021). A site's number counts its element's sites in the structure's order.", "Spin–orbit coupling is left out, which can move the gradients at and beside Sn and Sb. In our tests it moved some heavy elements' by next to nothing, and Bi's in Bi₂Se₃ by over half.", "The gradients are those of the magnetic state, whose order, uneven filling of the orbitals or slight distortion can give a site a gradient or an asymmetry that the structure's symmetry forbids. Where it makes a site's atoms differ, the largest is given. An NQR line leaves out the hyperfine field of that order, which would split it.", "The remaining notes are on the crystal's structure and ground state.", "The magnetic orders were compared without spin–orbit coupling, which is strong on Ru, and can change which is lowest.", "r²SCAN can choose the wrong magnetic order, or give one to a crystal that really has none."], "caution": "The crystal's structure or ground state is in some doubt; see the notes after the results.", "structure": {"cell": {"a": 4.674, "c": 9.517}, "sites": [["Sn", "2a", 0, 0, 0], ["Ru", "2a", 0, 0, 0.3327], ["Sb", "2a", 0, 0, 0.6664], ["O", "4c", 0.1898, 0.1898, 0.5029], ["O", "4c", 0.1976, 0.1976, 0.1663], ["O", "4c", 0.1947, 0.1947, 0.8294]], "relaxed_in": "r²SCAN", "starting_structure": "a calculated one from the Alexandria database"}, "values": {"sites": {"Sn": {"Vzz_1e21_V_per_m2": 5.89, "asymmetry": 0.45}, "Ru": {"Vzz_1e21_V_per_m2": -16.5, "asymmetry": 0.41, "isotope": "101Ru", "quadrupole_coupling_size_MHz": 183, "highest_NQR_line_MHz": 53.2}, "Sb": {"Vzz_1e21_V_per_m2": 5.08, "asymmetry": 0.53, "Vzz_axis": "at right angles to c", "isotope": "121Sb", "quadrupole_coupling_size_MHz": 66.7, "highest_NQR_line_MHz": 19.1}, "O1": {"Vzz_1e21_V_per_m2": -11.7, "asymmetry": 0.38, "isotope": "17O", "quadrupole_coupling_size_MHz": 7.22, "highest_NQR_line_MHz": 2.11}, "O2": {"Vzz_1e21_V_per_m2": -11.4, "asymmetry": 0.5, "isotope": "17O", "quadrupole_coupling_size_MHz": 7.09, "highest_NQR_line_MHz": 2.03}, "O3": {"Vzz_1e21_V_per_m2": -10.8, "asymmetry": 0.4, "isotope": "17O", "quadrupole_coupling_size_MHz": 6.68, "highest_NQR_line_MHz": 1.95}}}, "ground_state": {"method": "r²SCAN", "program": "dft", "energy_above_hull_meV_per_atom": 19, "magnetic_order": "antiferromagnetic", "kind_of_order_is_decided_in_this_method": false}, "notes_on_the_results": {"notes": ["By Löwdin's projections, Sb's p orbital along the axis of Vzz holds 0.57 electrons, and the two across it 0.58 each on average. These counts move charge from anions to cations, so they compare only between sites with like neighbours, and to about 0.03 electron. In our tests an imbalance of under 0.2 electron followed the gradient poorly.", "The remaining notes are on the crystal's structure and ground state.", "The magnetic order is undecided, since the lowest states are too close to rank with confidence.", "The gap depends on the order: in r²SCAN and on the same k-points, another state, with a net moment of 1.0 μB per formula unit, has a gap that is 0.15 eV narrower.", "The ground state's band edges weren't searched for again with spin–orbit coupling, so its gap with that may be too wide.", "Without a U, the gap in r²SCAN of a compound with moments on an open d shell can be several times too narrow."]}, "run_times": {"this_property": ["r²SCAN single point with electric field gradients (36 atoms, 96 k-points, spin-polarised): 68 s on 16 vCPUs (AMD EPYC).", "r²SCAN single point (36 atoms, 96 k-points, spin-polarised): 90 s on 16 vCPUs (AMD EPYC).", "Together these used 42 vCPU-minutes."]}}